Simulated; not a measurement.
{"formula": "In3AsP2", "space_group": "Cc", "property": "electronic permittivity and Born charges", "method": {"name": "HSE06 perturbation theory, with the ions held, on the structure from r²SCAN+rVV10", "program": "dft", "known_error": "In our tests of HSE06 on 19 crystals without moments, the electronic permittivity was typically 2% from the measured one, and at worst 35% too low."}, "notes": ["The structure's stability wasn't tested in HSE06."], "caution": "Some of these results are doubtful; see the notes after them.", "values": {"electronic_permittivity": null, "refractive_index": null, "principal_refractive_indices": null, "birefringence": null, "reflectance_below_the_gap": null, "electronic_polarisability_Å3_per_formula_unit": null, "electronic_permittivity_tensor": null, "born_charges_e": null}, "structure": {"cell": {"a": 7.286, "b": 12.624, "c": 7.284, "beta": 109.45}, "sites": [["In", "4a", 0, 0.083, 0], ["In", "4a", 0.0097, 0.2459, 0.5008], ["In", "4a", 0.0118, 0.4124, 0.0086], ["As", "4a", 0.3821, 0.0842, 0.1275], ["P", "4a", 0.3819, 0.2517, 0.6285], ["P", "4a", 0.3825, 0.417, 0.1282]], "relaxed_in": "r²SCAN+rVV10", "starting_structure": "a calculated one from the Alexandria database"}, "ground_state": {"method": "r²SCAN+rVV10", "program": "dft", "energy_above_hull_meV_per_atom": 2, "magnetic_order": "none"}, "notes_on_the_results": {"notes": ["The numbers that follow are only as calculated, and are too unsure to count as results. The response to a field didn't converge with the k-points of our usual mesh, and no finer one was run. The DFT code puts the error of ε∞ at 1.7.", "Electronic permittivity ε∞, with the ions held: 9.78 along b, and from 9.67 to 9.80 in the plane of a and c, with a mean of 9.75. Well below the gap and above the vibrations, the mean gives a refractive index of 3.123, and the birefringence is 0.020.", "Born charges in e, as means over directions: In1 +2.59, In2 +2.59, In3 +2.54, As −2.29, P1 −2.71, P2 −2.72.", "Where the gap without exact exchange is narrow or closed, as it is here, HSE06's electronic permittivity can be far off.", "The remaining notes are on the crystal's structure and ground state.", "At its size, the gap in r²SCAN+rVV10 is typically 20 to 40% too narrow, by our tests, and can be under half the real one."]}, "run_times": {"this_property": ["HSE06 single point (12 atoms, 3×3×3 k-mesh): 29 s on 16 vCPUs (AMD EPYC).", "HSE06 DFPT permittivity and Born charges with their ground state (12 atoms, 3×3×3 k-mesh, 6×6×6 k-mesh for the field's response in a reduced basis, 2×2×2 k-mesh for the exact exchange in that response): 28 min on 32 vCPUs (Intel Xeon).", "Together these used 15 vCPU-hours."]}}